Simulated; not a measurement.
{"formula": "Y3Zn4Ga2", "space_group": "C2/m", "property": "relaxed structure and formation energy", "method": {"name": "r²SCAN", "program": "dft", "known_error": "On alloys and other crystals with few anions or none in our tests, it missed measured formation enthalpies by 0.05 eV per atom and volumes by 1.5% on average. Its competing phases and elements may have used any of our builds. Put on one zero, their energies agreed within 0.13 meV per atom in nine of ten, but about one magnetic run in fifty ended in another state."}, "notes": ["A learned potential took the relaxation's first steps, and DFT finished it. No distortion of lower symmetry was looked for, except any that an order of spins or orbitals brings, so the crystal may be unstable against one.", "The hull is built from a list of measured and predicted phases of these elements, in the same method. Most of those were relaxed by a learned potential and then loosely by DFT, which in a few left the potential's cell as it was.", "In our tests the cohesive energies of 22 transition metals missed by 0.4 eV per atom on average, and a compound carries its elements' errors in proportion.", "The states at the Fermi level are averaged over about 0.1 eV.", "A label such as Y1 counts that element's sites, in the structure's order.", "The formation energy is relative to hcp Y (ferromagnetic in r²SCAN, unlike the real metal; the moments lower that metal by about 40 meV per Y atom), hcp Zn and α-Ga.", "Our list of phases has no other structure of this formula, so none was compared."], "values": {"formation_energy_eV_per_atom": -0.583, "energy_above_hull_meV_per_atom": 19, "cohesive_energy_eV_per_atom": 3.24, "band_gap_eV": 0.0, "states_at_fermi_level_per_eV_per_atom": 0.57, "unenhanced_sommerfeld_coefficient_mJ_per_K2_per_mol_of_atoms": 1.33, "density_g_per_cm3": 6.14, "volume_Å3_per_atom": 20.06, "magnetic_order": "none", "dimensions_of_bonding": 3, "is_polar": false, "nearest_neighbours_Å": {"Zn–Zn": 2.49, "Zn–Ga": 2.53, "Y–Zn": 3.07, "Y–Ga": 3.09}, "neighbours": {"Y1": "4 Ga at 3.09 Å, 8 Zn (4 at 3.10, 2 at 3.12 and 2 at 3.13 Å) and 2 Y at 3.63 Å", "Y2": "8 Zn at 3.07 to 3.13 Å, 4 Ga (3 at 3.11 and 1 at 3.14 Å) and 2 Y at 3.63 and 3.68 Å", "Zn1": "1 Zn at 2.49 Å, 2 Ga at 2.53 Å and 6 Y (3 at 3.11, 2 at 3.12 and 1 at 3.13 Å)", "Zn2": "2 Zn at 2.50 Å, 1 Ga at 2.54 Å and 6 Y at 3.07 to 3.13 Å", "Ga": "3 Zn (2 at 2.53 and 1 at 2.54 Å) and 6 Y (2 at 3.09, 3 at 3.11 and 1 at 3.14 Å)"}, "lowest_mixture_of_other_formulas": [{"formula": "YZnGa", "space_group": "P6_3mc", "share_of_atoms": 0.667, "formation_energy_eV_per_atom": -0.677, "structure_is_by_analogy": true}, {"formula": "YZn2", "space_group": "Imma", "share_of_atoms": 0.333, "formation_energy_eV_per_atom": -0.453, "structure_is_by_analogy": true}], "energy_above_that_mixture_meV_per_atom": 19}, "structure": {"cell": {"a": 10.51, "b": 4.361, "c": 8.405, "beta": 110.43}, "sites": [["Y", "2a", 0, 0, 0], ["Y", "4i", 0.3317, 0, 0.332], ["Zn", "4i", 0.0556, 0, 0.3912], ["Zn", "4i", 0.2803, 0, 0.9492], ["Ga", "4i", 0.3911, 0, 0.7247]], "relaxed_in": "r²SCAN", "before_relaxation": {"source": "a calculated one from the Alexandria database", "space_group": "C2/m", "cell": {"a": 10.507, "b": 4.441, "c": 8.47, "beta": 111.83}, "sites": [["Y", "2a", 0, 0, 0], ["Y", "4i", 0.3328, 0, 0.331], ["Zn", "4i", 0.0606, 0, 0.3955], ["Zn", "4i", 0.282, 0, 0.9513], ["Ga", "4i", 0.3897, 0, 0.7238]]}}, "notes_on_the_results": {"notes": ["The relaxed crystal is itself among the listed phases, one from Alexandria.", "No lower state came from starting with parallel or opposed spins."]}, "run_times": {"relaxation_and_ground_state": ["The learned potential PET-MAD, first guess at the structure, which DFT may not use (9 atoms): 13 s on 4 vCPUs (AMD EPYC).", "r²SCAN single point, 3 runs (9 atoms): from 13 s (192 k-points, light settings) to 24 s (64 k-points, spin-polarised) on 4 vCPUs (AMD EPYC), summing to 52 s.", "r²SCAN single point, 9 runs: from 8 s (9 atoms, 576 k-points) to 17 s (9 atoms, 192 k-points, spin-polarised, light settings) on 16 vCPUs (AMD EPYC), summing to 1.7 min.", "r²SCAN relaxation (9 atoms, 240 k-points, 5 steps): 13 s on 16 vCPUs (AMD EPYC).", "r²SCAN single point with band energies (9 atoms, 240 k-points, bands at 369 k-points): 16 s on 16 vCPUs (AMD EPYC).", "Together these used 39 vCPU-minutes."]}}